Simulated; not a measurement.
{"formula": "La6NiAu2", "space_group": "P2_1/c", "property": "orbital make-up of the electronic states", "method": {"name": "r²SCAN, with Löwdin's projections of the states", "program": "our DFT code", "known_error": "In our tests on 61 crystals, our DFT code and VASP agreed within 0.05 eV on a centre and 1 point on a share nine times in ten, but another choice of orbitals often changes a share by 10 to 60% of itself, and typically moves a centre by 0.1 eV, or by 0.3 for an early metal's d and 0.7 for a metal's p."}, "notes": ["Our DFT code projects the states on free atoms' orbitals, made orthogonal by Löwdin's method, and our own script averages over energy, so counts and shares are approximate.", "The values leave out spin–orbit coupling."], "caution": "Some of these results are doubtful; see the notes after them.", "values": {"filled_shells": null, "shares_at_the_fermi_level_percent": null}, "structure": {"cell": {"a": 7.079, "b": 7.489, "c": 12.393, "beta": 120.06}, "sites": [["La", "4e", 0.119, 0.0242, 0.2581], ["La", "4e", 0.2439, 0.6806, 0.0678], ["La", "4e", 0.3655, 0.1873, 0.0608], ["Ni", "2a", 0, 0, 0], ["Au", "4e", 0.322, 0.1047, 0.7705]], "relaxed_in": "r²SCAN", "starting_structure": "a calculated one from the Alexandria database"}, "ground_state": {"method": "r²SCAN", "program": "our DFT code", "energy_above_hull_meV_per_atom": 43, "magnetic_order": "ferromagnetic", "kind_of_order_is_decided_in_this_method": false}, "notes_on_the_results": {"notes": ["A run for this analysis departs from the ground state's: a moment differs by 0.31 μB. So one of the two isn't converged, or they are in different states. For that reason its figures, which follow, don't count as the crystal's values. Filled states per atom, of the shells that this analysis covers, with their centre, and in brackets their mean energies around the 10% and the 90% mark: La 5d, 2.2 electrons at −1.43 eV (−4.37 to −0.21); La 4f, 0.1 electrons at −1.54 eV (−4.84 to −0.13); Ni 3d, 8.8 electrons at −2.57 eV (−2.72 to −2.19); Au 5d, 9.5 electrons at −5.10 eV (−5.24 to −4.95). Energies are from the Fermi level, and states are counted down to −12 eV, or −17 for La 5d. A shell may have gaps between its marks, and a little weight in a distant band can pull either one far out. The d shell of La is wide enough to take in part of its neighbours' states, so its count can be too high. The f shell of La is empty in the free atom, so what is counted in it is mixed in from other states, and depends much on the projection.", "A run for this analysis departs from the ground state's: a moment differs by 0.31 μB. So one of the two isn't converged, or they are in different states. For that reason its figures, which follow, don't count as the crystal's values. States at the Fermi level, per eV and per atom of each element: La 5d 1.168, La 4f 0.125, Ni 3d 0.250 and Au 5d 0.065. So the states there are 73% La 5d, 8% La 4f, 3% Ni 3d, 1% Au 5d and 16% in other orbitals. The d shell of La is wide enough to take in part of its neighbours' states, so its share can be too high. The f shell of La is empty in the free atom, so its share depends much on the projection. All the states, of both spins, per eV and atom: 1.071 at the Fermi level. Below it they average 1.000 over 0.3 eV and 0.872 over 1.5 eV, and above it 1.119 and 1.516. Within 1.5 eV of the Fermi level, and averaged over about 0.1 eV, that density is highest (1.95) at the upper end of that range. It is lowest (0.64) at −1.30 eV.", "The remaining notes are on the crystal's structure and ground state.", "The magnetic order is undecided, since the lowest states are too close to rank with confidence. DFT often gives a metal weak moments that the real one lacks, so this one's may not be real."]}, "run_times": {"this_property": ["Our DFT code, r²SCAN single point with density of states, 2 runs (18 atoms, 540-point k-mesh for the density of states, spin-polarised): 16 min (280 k-points) and 21 min (100 k-points) on 16 vCPUs."]}}